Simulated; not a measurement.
{"formula": "C7H4Cu2N6", "space_group": "P2_12_12_1", "property": "orbital make-up of the electronic states", "method": {"name": "r²SCAN+rVV10, with Löwdin's projections of the states", "program": "our DFT code", "known_error": "In our tests on 61 crystals, our DFT code and VASP agreed within 0.05 eV on a centre and 1 point on a share nine times in ten, but another choice of orbitals often changes a share by 10 to 60% of itself, and typically moves a centre by 0.1 eV, or by 0.3 for an early metal's d and 0.7 for a metal's p."}, "notes": ["Our DFT code projects the states on free atoms' orbitals, made orthogonal by Löwdin's method, and our own script averages over energy, so counts and shares are approximate.", "A shell's centre is the mean energy of the middle 80% of its filled states, over all its element's atoms, and its marks are the means around their 10% and 90% points. Its count includes its share of the bonds, so a formally empty shell has one too.", "Energies are from the valence-band top, and states are counted down to −12 eV. A shell may have gaps between its marks, so its centre is a mean and needn't be a level. Weight in a distant band can pull a mark far out, and the centre too.", "The shares of the highest filled and the lowest empty state are means over any states that are degenerate with them. Those within 0.3 eV can differ, since a flatter band nearby can outweigh that state.", "The rest of the states lies in shells that aren't named, such as most elements' outer s, or in no orbital, as between the atoms. Most metals' empty p shells aren't projected on, so their neighbours' counts and shares take in part of that weight.", "The remaining notes are on the crystal's structure and ground state.", "The gap in r²SCAN+rVV10 is typically 20 to 30% too narrow, by our tests."], "caution": "Some of these results are doubtful; see the notes after them.", "values": {"filled_shells": {"Cu 3d": {"electrons_per_atom": 9.7, "centre_eV": -1.2, "lower_mark_eV": -3.5, "upper_mark_eV": -0.4}, "C 2p": {"electrons_per_atom": 2.5, "centre_eV": -5.8, "lower_mark_eV": -9.8, "upper_mark_eV": -2.3}, "N 2p": {"electrons_per_atom": 3.3, "centre_eV": -5.49, "lower_mark_eV": -9.7, "upper_mark_eV": -2.4}, "H 1s": {"electrons_per_atom": 0.7, "centre_eV": -7.09, "lower_mark_eV": -10.7, "upper_mark_eV": -4.5}}, "shares_within_0.3_eV_of_the_valence_band_top_percent": {"Cu 3d": 73, "N 2p": 16, "C 2p": 4, "the rest": 7}, "shares_within_0.3_eV_of_the_conduction_band_bottom_percent": {"C 2p": 54, "N 2p": 37, "Cu 3d": 4, "the rest": 5}, "shares_of_the_highest_filled_state_percent": {"Cu 3d": 71, "N 2p": 19, "C 2p": 4, "the rest": 6}, "shares_of_the_lowest_empty_state_percent": {"C 2p": 52, "N 2p": 38, "Cu 3d": 3, "the rest": 6}}, "structure": {"cell": {"a": 4.383, "b": 10.853, "c": 16.941}, "sites": [["Cu", "4a", 0.0308, 0.1314, 0.4648], ["Cu", "4a", 0.0381, 0.6953, 0.6793], ["C", "4a", 0.0493, 0.4829, 0.2854], ["C", "4a", 0.0494, 0.1398, 0.0922], ["C", "4a", 0.0784, 0.6388, 0.8604], ["C", "4a", 0.1473, 0.0816, 0.2203], ["C", "4a", 0.1493, 0.5425, 0.4186], ["C", "4a", 0.1438, 0.0778, 0.882], ["C", "4a", 0.2053, 0.4619, 0.3556], ["N", "4a", 0.0208, 0.2039, 0.7023], ["N", "4a", 0.0626, 0.1787, 0.5742], ["N", "4a", 0.1962, 0.1608, 0.1608], ["N", "4a", 0.2241, 0.2837, 0.6752], ["N", "4a", 0.2318, 1.0014, 0.416], ["N", "4a", 0.2504, 0.2691, 0.5987], ["H", "4a", 0.0771, 0.4236, 0.2343], ["H", "4a", 0.0952, 0.204, 0.0447], ["H", "4a", 0.2393, 0.4686, 0.9754], ["H", "4a", 0.2307, 0.9018, 0.7746]], "relaxed_in": "r²SCAN+rVV10", "starting_structure": "a measured one from the Crystallography Open Database"}, "ground_state": {"method": "r²SCAN+rVV10", "program": "our DFT code", "energy_above_hull_meV_per_atom": 278, "magnetic_order": "none"}, "notes_on_the_results": {"notes": ["What a shell has below the lowest energy that is counted, as in the 2s bands of N, O and F, is left out, so its count can be short. That limit may run through a band here, so the marks and centres of H 1s may depend on it.", "The remaining notes are on the crystal's structure and ground state.", "Its volume ends 5% smaller than in the measured structure from which it began."]}, "run_times": {"this_property": ["Our DFT code, r²SCAN+rVV10 single point with density of states (76 atoms, 54 k-points, 260-point k-mesh for the density of states): 5.3 min on 16 vCPUs (AMD EPYC)."]}}